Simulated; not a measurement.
{"formula": "Ba2Cu2S3", "space_group": "C2/m", "property": "electric field gradients and quadrupole couplings", "method": {"name": "r²SCAN+rVV10", "program": "dft", "known_error": "In our tests on 74 crystals, 83 quadrupole couplings of various elements lay typically 10% from the measured ones, and within 25% four times in five, though small ones can be far off."}, "notes": ["The gradients are for atoms at rest. Vzz is the tensor's principal value of largest size. A coupling is the size of eQVzz/h, for the isotope's tabulated quadrupole moment Q (Stone, IAEA, INDC(NDS)-0833, 2021). A site's number counts its element's sites in the structure's order.", "The remaining notes are on the crystal's structure and ground state.", "r²SCAN+rVV10 puts Cu's and Ag's filled d levels too high, so such a compound's gap is typically 0.6 to 1.1 eV too narrow, and can close."], "structure": {"cell": {"a": 13.72, "b": 4.12, "c": 6.376, "beta": 99.47}, "sites": [["Ba", "4i", 0.3552, 0, 0.7706], ["Cu", "4i", 0.1124, 0, 0.7707], ["S", "2a", 0, 0, 0], ["S", "4i", 0.3255, 0, 0.2758]], "relaxed_in": "r²SCAN+rVV10", "starting_structure": "a calculated one from the Alexandria database"}, "values": {"sites": {"Ba": {"Vzz_1e21_V_per_m2": -9.23, "asymmetry": 0.12, "isotope": "137Ba", "quadrupole_coupling_size_MHz": 52.7, "highest_NQR_line_MHz": 26.4}, "Cu": {"Vzz_1e21_V_per_m2": 10.7, "asymmetry": 0.14, "Vzz_axis": "at 83° to its shortest bond (to S)", "isotope": "63Cu", "quadrupole_coupling_size_MHz": 57.1, "highest_NQR_line_MHz": 28.6}, "S1": {"Vzz_1e21_V_per_m2": 7.67, "asymmetry": 0.79, "isotope": "33S", "quadrupole_coupling_size_MHz": 12.9, "highest_NQR_line_MHz": 7.07}, "S2": {"Vzz_1e21_V_per_m2": 6.32, "asymmetry": 0.54, "isotope": "33S", "quadrupole_coupling_size_MHz": 10.6, "highest_NQR_line_MHz": 5.56}}}, "ground_state": {"method": "r²SCAN+rVV10", "program": "dft", "energy_above_hull_meV_per_atom": 83, "magnetic_order": "none"}, "notes_on_the_results": {"notes": ["By Löwdin's projections, Cu's d orbitals hold 9.78 electrons, and dxy + dx²−y² − (dxz + dyz)/2 − dz² is −0.03, with z along the axis of Vzz. These counts move charge from anions to cations, so they compare only between sites with like neighbours, and to about 0.03 electron. A positive imbalance makes Vzz more positive, but uneven p orbitals, which aren't counted, often outweigh it."]}, "run_times": {"this_property": ["r²SCAN+rVV10 single point with electric field gradients (7 atoms, 225 k-points): 16 s on 4 vCPUs (AMD EPYC).", "r²SCAN+rVV10 single point (7 atoms, 225 k-points): 21 s on 4 vCPUs (AMD EPYC).", "Together these used 2.5 vCPU-minutes."]}}